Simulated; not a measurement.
{"formula": "In6SnBi", "space_group": "P4/mmm", "property": "relaxed structure and formation energy", "method": {"name": "r²SCAN", "program": "dft", "known_error": "On alloys and other crystals with few anions or none in our tests, it missed measured formation enthalpies by 0.05 eV per atom and volumes by 1.5% on average. Its competing phases and elements may have used any of our builds. Put on one zero, their energies agreed within 0.13 meV per atom in nine of ten, but about one magnetic run in fifty ended in another state."}, "notes": ["DFT took every step of the relaxation. No distortion of lower symmetry was looked for, except any that an order of spins or orbitals brings, so the crystal may be unstable against one.", "The hull is built from a list of measured and predicted phases of these elements, in the same method. Most of those were relaxed by a learned potential and then loosely by DFT, which in a few left the potential's cell as it was.", "Without spin–orbit coupling, which lowers free atoms of Tl, Pb, Bi and Po, the cohesive energy is too high.", "The states at the Fermi level are averaged over about 0.1 eV.", "A label such as In1 counts that element's sites, in the structure's order.", "The formation energy is relative to tetragonal In, grey Sn and rhombohedral Bi.", "r²SCAN puts grey tin, the reference for Sn, about 0.1 eV per atom too far below white tin, the metal (against the real difference in Mehl et al., arXiv:2010.07168). So a metal's formation energy can be about 0.1 eV too high for each Sn atom, as our fit to measured intermetallics also finds, with a wide scatter. That changes its energy above the hull only where elemental Sn is a competing phase."], "caution": "Some of these results are doubtful; see the notes after them.", "structure": {"cell": {"a": 6.412, "c": 5.356}, "sites": [["In", "2e", 0, 0.5, 0.5], ["In", "4j", 0.2478, 0.2478, 0], ["Sn", "1b", 0, 0, 0.5], ["Bi", "1d", 0.5, 0.5, 0.5]], "relaxed_in": "r²SCAN", "before_relaxation": {"source": "a calculated one from the Alexandria database", "space_group": "Cmmm", "cell": {"a": 8.926, "b": 10.182, "c": 4.949}, "sites": [["In", "4e", 0.25, 0.25, 0], ["In", "4h", 0.242, 0, 0.5], ["In", "4j", 0, 0.251, 0.5], ["Sn", "2a", 0, 0, 0], ["Bi", "2b", 0.5, 0, 0]]}}, "values": {"formation_energy_eV_per_atom": 0.056, "energy_above_hull_meV_per_atom": 90, "cohesive_energy_eV_per_atom": 2.44, "band_gap_eV": 0.0, "states_at_fermi_level_per_eV_per_atom": 0.47, "unenhanced_sommerfeld_coefficient_mJ_per_K2_per_mol_of_atoms": 1.1, "density_g_per_cm3": 7.67, "volume_Å3_per_atom": 27.53, "magnetic_order": "none", "formation_energy_with_spin_orbit_eV_per_atom": 0.056, "band_gap_with_spin_orbit_eV": 0.0, "states_at_fermi_level_with_spin_orbit_per_eV_per_atom": 0.47, "dimensions_of_bonding": 3, "is_polar": false, "nearest_neighbours_Å": {"In–In": 3.18, "In–Bi": 3.21, "In–Sn": 3.21}, "neighbours": {"In1": "2 Sn at 3.21 Å, 2 Bi at 3.21 Å and 8 In at 3.51 Å [cuboctahedron]", "In2": "8 In (2 at 3.18, 2 at 3.23 and 4 at 3.51 Å), 2 Sn at 3.50 Å and 2 Bi at 3.52 Å [cuboctahedron]", "Sn": "12 In (4 at 3.21 and 8 at 3.50 Å) [cuboctahedron]", "Bi": "12 In (4 at 3.21 and 8 at 3.52 Å) [cuboctahedron]"}, "lowest_mixture_of_other_formulas": [{"formula": "In", "space_group": "Cmce", "share_of_atoms": 0.625, "formation_energy_eV_per_atom": -0.019, "lies_below_the_elements_reference": true, "structure_is_by_analogy": true}, {"formula": "InBi", "space_group": "F-43m", "share_of_atoms": 0.25, "formation_energy_eV_per_atom": -0.087, "structure_is_from": "the Materials Project"}, {"formula": "Sn", "share_of_atoms": 0.125}], "energy_above_that_mixture_meV_per_atom": 90, "lower_form_from_a_second_start": {"space_group": "Cmmm", "cell": {"a": 9.116, "b": 10.834, "c": 4.462}, "sites": [["In", "4e", 0.25, 0.25, 0], ["In", "4h", 0.2429, 0, 0.5], ["In", "4j", 0, 0.2459, 0.5], ["Sn", "2a", 0, 0, 0], ["Bi", "2b", 0.5, 0, 0]]}}, "notes_on_the_results": {"notes": ["The values with spin–orbit coupling rest on a further run, with no atom moved. All the others leave it out. The coupling's change in the states at the Fermi level is only rough, above all near a band's edge, since its tetrahedra aren't corrected for the bands' curvature.", "In a separate calculation of its elastic constants at 0 K, a strain lowered the structure's energy, so it came out mechanically unstable. These values are for it undistorted.", "The crystal's relaxation began in space group Cmmm with 8 atoms in the primitive cell, and ended within 0.03 Å of the higher symmetry of space group P4/mmm.", "Started from a learned potential's guess instead, DFT relaxes the crystal into another form, with space group Cmmm and 27.54 Å³ per atom, which is 4 meV per atom lower.", "Neighbours in that form: In1 has 8 In (4 at 3.19 and 4 at 3.51 Å), 2 Sn at 3.54 Å and 2 Bi at 3.54 Å [cuboctahedron]. In2 has 2 Sn at 3.14 Å, 2 Bi at 3.24 Å and 8 In (2 at 3.46, 4 at 3.51 and 2 at 3.62 Å) [cuboctahedron]. In3 has 8 In (4 at 3.19, 2 at 3.46 and 2 at 3.62 Å), 2 Sn at 3.47 Å and 2 Bi at 3.54 Å [cuboctahedron]. Sn has 12 In (4 at 3.14, 4 at 3.47 and 4 at 3.54 Å) [cuboctahedron]. Bi has 12 In (4 at 3.24 and 8 at 3.54 Å) [cuboctahedron].", "The other values and the later notes are of the crystal, and not of that form.", "The InBi in the mixture lies 63 meV per atom below a measured form, which is in space group P4/nmm (COD 9008957).", "Another structure of this formula, one from Alexandria in space group P4/mmm too, lies 1 meV per atom above the crystal, which counts as a tie, and has nearly the same volume.", "No moments survive from a start with parallel spins."]}, "run_times": {"relaxation_and_ground_state": ["The learned potential PET-MAD, first guess at the structure, which DFT may not use (8 atoms): 11 s on 4 vCPUs (AMD EPYC).", "r²SCAN single point, 6 runs (8 atoms): from 7 s (144 k-points, light settings) to 14 s (144 k-points, spin-polarised, light settings) on 4 vCPUs (AMD EPYC), summing to 63 s.", "r²SCAN relaxation, 5 runs (8 atoms): from 5 s (160 k-points, 2 steps) to 28 s (448 k-points, 11 steps) on 16 vCPUs (AMD EPYC), summing to 86 s.", "r²SCAN relaxation, 2 runs (8 atoms, 64 k-points): 13 s (4 steps) and 14 s (6 steps) on 4 vCPUs (AMD EPYC).", "r²SCAN single point with band energies (8 atoms, 180 k-points, bands at 171 k-points): 7 s on 16 vCPUs (AMD EPYC).", "r²SCAN single point with density of states (8 atoms, 108 k-points, 864-point k-mesh for the density of states): 8 s on 16 vCPUs (AMD EPYC).", "r²SCAN+SOC single point with density of states (8 atoms, 108 k-points, 864-point k-mesh for the density of states): 23 s on 16 vCPUs (Intel Xeon).", "Together these used 40 vCPU-minutes."]}}